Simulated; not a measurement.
{"formula": "Al2O3", "space_group": "Cmcm", "property": "large polarons", "method": {"name": "r²SCAN, by Fröhlich's model and Feynman's solution of it, from the band masses, the Born charges and the vibrations at Γ", "program": "dft", "known_error": "In our tests on six simple semiconductors and halides, the electrons' coupling lay within 20% of the value that follows from measurements in five (listed by Devreese, arXiv:cond-mat/0004497) and was half of it in CuCl (whose measured phonon we took from memory), and holes, edges of d or f bands and compounds of Pb, Bi or Po weren't tested."}, "notes": ["Masses are in electron masses, at the polar phonons' energy from each band edge, and α is the Fröhlich coupling. The model leaves out short-range forces, which can trap a carrier whatever its α.", "The remaining notes are on the crystal's structure and ground state.", "The gap in r²SCAN is typically 20 to 30% too narrow, by our tests."], "caution": "Some of these results are doubtful; see the notes after them.", "values": {"electron_frohlich_coupling": 2.22, "electron_polaron_binding_meV": 191, "electron_polaron_mass_m_e": 0.58, "hole_frohlich_coupling": 4.67, "hole_polaron_binding_meV": 423, "hole_polaron_mass_m_e": null, "mean_longitudinal_polar_phonon_meV": 84}, "structure": {"cell": {"a": 2.648, "b": 8.848, "c": 6.977}, "sites": [["Al", "4a", 0, 0, 0], ["Al", "4c", 0, 0.2456, 0.25], ["O", "4c", 0, 0.893, 0.25], ["O", "8f", 0, 0.3656, 0.5782]], "relaxed_in": "r²SCAN", "starting_structure": "a calculated one from the Open Quantum Materials Database"}, "ground_state": {"method": "r²SCAN", "program": "dft", "energy_above_hull_meV_per_atom": 294, "magnetic_order": "none"}, "notes_on_the_results": {"notes": ["ε∞ is 3.28 and ε₀ is 52.1, and 1/ε∞ − 1/ε₀, as a mean over directions, is 0.272. The longitudinal polar modes that screen most lie between 31 and 113 meV. One mean stands for them only roughly.", "Electrons, at Γ: the conductivity mass is 0.38, and α uses ⟨√m⟩² = 0.38. Summed over the polar modes, α is 2.22, and with a mean phonon of 84 meV the length √(ħ/2mω) is 11.0 Å. The polaron is bound by 191 meV, and its mass is 0.58.", "Holes, at Γ: the conductivity mass is 1.2, and α uses ⟨√m⟩² = 1.8. Summed over the polar modes, α is 4.67, and with a mean phonon of 85 meV the length √(ħ/2mω) is 5.0 Å. The polaron is bound by 423 meV, and its mass is 50. With the band's anisotropy, the coupling is taken to add to the polaron's mass as α = 8.36 would in a round band. By direction and band, the masses run from about 0.40 to 6.8 or more, so one mass stands for them only roughly. The polaron's mass counts as no value, since at so strong a coupling it rises steeply with any error in α, and the carrier may trap itself.", "The remaining notes are on the crystal's structure and ground state.", "The crystal lies 294 meV per atom above another structure of this formula, a measured one (COD 2300448) in space group R-3c."]}, "run_times": {"this_property": ["r²SCAN DFPT Γ-point phonons, permittivity and Born charges with their ground state (10 atoms, 120 k-points, further k-points of its own for the field's response): 7 s on 16 vCPUs (AMD EPYC).", "r²SCAN single point with band energies (10 atoms, 120 k-points, bands at 56 k-points): 7 s on 4 vCPUs (AMD EPYC).", "Together these used 2.3 vCPU-minutes."]}}